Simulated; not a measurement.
{"material": "amorphous Si₇₇N₂₃ at 2.402 g/cm³", "family": "covalent amorphous films", "design": {"base": "Si", "second": "N", "second_percent": 23, "third": null, "third_percent": 0, "fourth": null, "fourth_percent": 0, "packing": 95}, "nominal_atomic_percent": {"N": 23.0, "Si": 77.0}, "method": "One cell of this glass, which learned potentials quenched from the melt and DFT then relaxed. One cell's values scatter about the glass's. Springs hindered gas molecules from forming while it was hot, and where there is Si they also hinder any O from bonding to C or H. The density is an input. So fast a quench leaves far more dangling bonds than a real film has, and the composition may really crystallise or unmix. VASP then calculated the cells in r²SCAN+rVV10 at one k-point, without spin. A cell counts as relaxed if no force is over 0.15 eV/Å. A learned potential proposes how the ions follow a strain or a field, and directions in which it slides are pinned. That can leave one cell's modulus a fifth too high. The moduli are Voigt's averages, an upper bound. Neighbours are counted within 0.4 Å of the sum of their covalent radii but not across four-membered rings, and their means are over the atoms other than hydrogen. The mean bond length averages each kind of bond's median, and leaves out bonds to hydrogen. The formation energy is from the elements' crystals and molecules, whose runs had their own cutoff and k-meshes, with no correction. The electrons' responses are plain r²SCAN's. The spectrum is of independent electrons on a finer mesh, with the empty bands raised by HSE06's shift. The index is at 633 nm, from ε∞ in a finite field, with that spectrum's dispersion. A defect's absorption can pull a cell's index below √ε∞.", "check_against_measurements": {"summary": "Against measurements on deposited films, at their measured densities, this method's mean error, and its root-mean-square error in a change, were: Young's modulus 15% high and 31% (9 cases, and 4 with no value); index 31% high and 76% (10 cases, and 7 with no value); dielectric constant κ 4% low and 23% (13 cases, and 1 with no value). Over amorphous materials of all sorts, they were 1% high and 2% for 50 bond lengths, and 1% high and 13% for 53 coordination numbers. The index did no better than predicting no change. No formation energy or thermal conductivity was compared.", "properties": {"Young's modulus": {"bar": "missed, with an error in a change of 31%, against a bar of 22% and 143% for predicting no change", "least_change_taken_as_resolved": "37%"}, "dielectric constant κ": {"bar": "missed, with an error in a change of 23%, against a bar of 15% and 40% for predicting no change", "least_change_taken_as_resolved": "27%"}, "mean bond length": {"bar": "missed, with an error in a change of 2.7% among films, against a bar of 2% and 22% for predicting no change", "least_change_taken_as_resolved": "4%"}, "mean coordination number": {"bar": "missed, with an error in a change of 13% (15% among films), against a bar of 10% and 69% for predicting no change", "least_change_taken_as_resolved": "17%"}}, "failed": {"refractive index": "an error in a change of 76%, against a bar of 3.5% and 18% for predicting no change"}}, "doubts": ["Its gap in r²SCAN is under 0.25 eV on the spectrum's finer mesh, and defect levels often inflate such a cell's ε∞, which here is 11.8."], "atoms_in_the_cell": {"N": 24, "Si": 79}, "density_g_per_cm3": 2.402, "youngs_modulus_gpa": 140.292, "mean_coordination": 3.709, "mean_bond_length_angstrom": 2.143, "formation_energy_ev_per_atom": -0.208, "pressure_gpa": -2.084, "static_dielectric_constant": 15.069, "refractive_index": 3.534, "bulk_modulus_gpa": 85.752, "shear_modulus_gpa": 57.153, "electronic_dielectric_constant": 11.776, "hse06_gap_between_levels_at_gamma_ev": 0.787, "failures": [], "structure_from_the_learned_potential": {"cubic_cell_side_angstrom": 12.088, "positions_angstrom": {"N": [[11.102, 8.01, 7.272], [4.818, 0.11, 10.311], [1.031, 11.106, 6.609], [4.258, 4.449, 0.152], [4.323, 11.736, 0.864], [8.002, 11.64, 6.644], [0.691, 6.788, 9.13], [3.941, 8.917, 0.841], [2.641, 10.802, 2.855], [6.168, 0.07, 2.776], [7.577, 11.163, 9.501], [7.015, 12.067, 12.083], [3.115, 1.867, 11.97], [2.762, 8.731, 10.202], [3.524, 3.143, 2.483], [3.067, 10.96, 8.363], [5.508, 11.819, 7.691], [10.459, 10.706, 7.339], [2.731, 6.595, 11.263], [3.581, 11.645, 5.569], [2.205, 11.402, 10.925], [0.682, 9.665, 8.874], [1.798, 5.576, 1.458], [5.688, 2.133, 0.996]], "Si": [[7.313, 7.555, 5.164], [0.224, 2.846, 2.712], [0.207, 5.187, 2.122], [11.911, 2.199, 10.717], [3.861, 4.494, 3.568], [11.803, 8.201, 8.859], [5.18, 8.048, 4.466], [5.626, 4.975, 11.274], [0.629, 11.945, 5.172], [8.925, 1.861, 2.321], [10.097, 12.081, 1.561], [8.376, 10.999, 0.351], [3.56, 0.215, 11.537], [1.2, 9.807, 2.934], [2.128, 2.886, 10.885], [1.746, 7.841, 4.216], [7.271, 1.094, 3.665], [11.022, 6.439, 6.465], [8.725, 5.817, 6.198], [2.357, 7.12, 9.639], [4.184, 0.147, 8.713], [3.479, 6.432, 7.717], [3.295, 8.234, 5.995], [10.285, 2.776, 3.985], [8.854, 3.501, 5.831], [5.519, 5.798, 8.693], [2.72, 10.603, 6.702], [7.631, 6.62, 8.113], [9.61, 0.095, 6.869], [6.134, 7.155, 10.835], [2.765, 6.32, 2.726], [5.505, 8.079, 0.802], [9.165, 10.794, 10.268], [10.653, 8.221, 0.554], [10.041, 8.597, 10.413], [8.513, 7.903, 3.169], [6.807, 3.177, 4.662], [8.419, 6.948, 10.257], [0.662, 9.194, 0.726], [10.351, 8.778, 4.24], [9.964, 9.169, 6.625], [7.604, 3.72, 11.163], [10.403, 5.887, 0.892], [7.124, 11.508, 5.135], [9.052, 5.673, 2.842], [4.15, 2.856, 0.89], [11.095, 10.838, 3.388], [0.629, 11.387, 11.771], [6.856, 4.755, 2.841], [2.276, 4.356, 7.451], [11.767, 6.743, 4.17], [2.178, 10.202, 9.621], [6.029, 10.358, 3.244], [5.134, 6.542, 2.623], [7.019, 10.934, 7.888], [2.66, 12.039, 4.094], [5.139, 0.235, 6.046], [7.173, 3.058, 1.219], [11.307, 0.028, 9.972], [7.388, 9.265, 1.654], [7.29, 2.269, 9.378], [9.512, 5.017, 10.958], [5.137, 2.623, 6.184], [5.818, 0.436, 1.167], [2.685, 8.282, 11.885], [2.411, 2.25, 3.518], [9.284, 2.335, 7.962], [11.912, 1.287, 0.814], [7.646, 8.746, 7.144], [2.589, 5.081, 12.043], [3.079, 3.432, 5.457], [10.782, 3.778, 9.361], [4.031, 10.366, 1.888], [3.28, 2.604, 8.816], [12.034, 10.961, 7.991], [5.462, 3.415, 8.421], [6.587, 0.217, 10.416], [10.64, 0.642, 4.877], [0.196, 5.319, 8.195]]}}, "structure_relaxed_by_dft": {"cubic_cell_side_angstrom": 12.088, "positions_angstrom": {"N": [[11.115, 8.006, 7.262], [4.814, 0.122, 10.314], [1.046, 11.092, 6.583], [4.272, 4.433, 0.151], [4.299, 11.735, 0.856], [7.992, 11.649, 6.69], [0.706, 6.793, 9.11], [3.945, 8.917, 0.816], [2.615, 10.805, 2.848], [6.115, 0.023, 2.825], [7.556, 11.164, 9.529], [6.994, 12.035, 0.03], [3.095, 1.872, 11.981], [2.747, 8.734, 10.187], [3.522, 3.151, 2.492], [3.065, 10.975, 8.348], [5.508, 11.824, 7.693], [10.473, 10.718, 7.319], [2.737, 6.595, 11.243], [3.602, 11.659, 5.558], [2.203, 11.412, 10.905], [0.669, 9.675, 8.873], [1.825, 5.58, 1.459], [5.683, 2.111, 1.01]], "Si": [[7.302, 7.556, 5.152], [0.222, 2.86, 2.696], [0.213, 5.196, 2.099], [11.89, 2.207, 10.717], [3.803, 4.525, 3.556], [11.791, 8.203, 8.86], [5.183, 8.1, 4.438], [5.708, 4.984, 11.441], [0.624, 11.964, 5.166], [8.899, 1.799, 2.375], [10.087, 12.046, 1.57], [8.369, 10.966, 0.383], [3.55, 0.225, 11.534], [1.187, 9.794, 2.914], [2.117, 2.892, 10.893], [1.717, 7.846, 4.203], [7.247, 1.022, 3.715], [11.041, 6.436, 6.442], [8.75, 5.813, 6.106], [2.374, 7.121, 9.611], [4.185, 0.161, 8.712], [3.492, 6.444, 7.673], [3.289, 8.233, 5.959], [10.283, 2.782, 3.962], [8.872, 3.482, 5.84], [5.565, 5.868, 8.595], [2.741, 10.584, 6.682], [7.707, 6.61, 8.047], [9.601, 0.102, 6.895], [6.109, 7.129, 10.759], [2.817, 6.392, 2.692], [5.514, 8.091, 0.742], [9.148, 10.784, 10.285], [10.567, 8.329, 0.583], [10.046, 8.598, 10.397], [8.494, 7.889, 3.171], [6.82, 3.131, 4.678], [8.424, 6.943, 10.21], [0.633, 9.19, 0.701], [10.347, 8.752, 4.227], [9.99, 9.169, 6.607], [7.65, 3.689, 11.232], [10.413, 5.948, 0.896], [7.166, 11.399, 5.151], [9.078, 5.652, 2.895], [4.144, 2.834, 0.906], [11.079, 10.823, 3.397], [0.644, 11.401, 11.786], [6.85, 4.732, 2.884], [2.281, 4.357, 7.442], [11.764, 6.72, 4.156], [2.175, 10.207, 9.604], [5.942, 10.285, 3.216], [5.157, 6.584, 2.584], [7.003, 10.921, 7.913], [2.689, 12.047, 4.078], [5.188, 0.235, 6.028], [7.183, 3.017, 1.273], [11.279, 0.026, 9.979], [7.376, 9.235, 1.663], [7.284, 2.272, 9.424], [9.509, 5.042, 11.0], [5.16, 2.643, 6.207], [5.799, 0.41, 1.206], [2.66, 8.291, 11.877], [2.406, 2.241, 3.521], [9.28, 2.349, 7.992], [11.897, 1.278, 0.817], [7.681, 8.762, 7.134], [2.604, 5.099, 12.048], [3.113, 3.455, 5.465], [10.766, 3.818, 9.38], [4.011, 10.365, 1.871], [3.303, 2.627, 8.831], [12.047, 10.979, 7.975], [5.478, 3.448, 8.463], [6.58, 0.23, 10.455], [10.618, 0.651, 4.886], [0.19, 5.325, 8.189]]}}, "run_times": ["melt and quenches on learned NEPs in LAMMPS, and an anneal on PET-MAD-S 1.6, 6 runs (97 to 103 atoms): 2,251 to 2,539 s each on 4 vCPUs (Intel Xeon).", "r²SCAN+rVV10 relaxation in VASP, 6 runs (97 to 103 atoms): 638 to 1,622 s each on 16 vCPUs (AMD EPYC, Intel Xeon).", "r²SCAN response to a field in VASP, with no result: 60 s on 16 vCPUs (AMD EPYC).", "r²SCAN+rVV10 elastic constants in VASP, 6 runs (97 to 103 atoms): 744 to 1,733 s each on 16 vCPUs (AMD EPYC, Intel Xeon).", "HSE06 levels in VASP, 4 runs (97 to 103 atoms): 112 to 133 s each on 16 vCPUs (AMD EPYC).", "r²SCAN optical spectrum in VASP, 4 runs (97 to 103 atoms): 366 to 695 s each on 16 vCPUs (AMD EPYC, Intel Xeon).", "r²SCAN response to a field in VASP, 3 runs (97 to 103 atoms): 2,268 to 2,997 s each on 16 vCPUs (AMD EPYC).", "r²SCAN+rVV10 force constants in VASP, 3 runs (97 to 103 atoms): 513 to 749 s each on 16 vCPUs (AMD EPYC, Intel Xeon)."]}